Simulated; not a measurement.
{"material": "amorphous SiO₂/largely crystalline HfO₂ with an oxide layer of 75% Ce and 25% Lu", "family": "dipole layers between amorphous silica and largely crystalline hafnia", "design": {"dopant": "Lu", "codopant": "Ce", "share": 75}, "added_cations_1e14_per_cm2": {"Ce": 5.44, "Lu": 1.81}, "method": "Learned potentials made this structure. NEP89 quenched the two films, and PET-MAD relaxed them, and then, with every mass set to 25 u, melted the middle of the stack at 5000 K, held it at 3200 K for 4.5 ps, cooled it to 1400 K in 9 ps and then to 100 K, and relaxed it. r²SCAN at 500 eV (PAW, Γ point, dipole correction) then relaxed it for up to 12 steps, towards 0.12 eV/Å. Atoms tagged 0 stayed where the potentials put them, and those tagged 2 moved as one body. The undoped stacks' and crystalline oxides' values were calculated beforehand in the DFT code, with the same PAW files. A threshold shift is the vacuum step of a blank, which is the same stack with a layer of HfO₂, less this stack's.", "check_against_measurements": "This method missed its check: for six elements, differences between mean shifts were 0.32 V off, where 0.25 was allowed and predicting no change gives 0.44. That supports a large change's direction, and not its size. The other quantities are unchecked. No measured shift was compared for Ce. No measured shift was compared for Lu.", "limits": "There is no silicon channel, gate metal or fixed charge, and the layer was put at the interface by hand. The potentials have no explicit long-range electrostatics. PET-MAD's energies favour large dipoles more than r²SCAN's do, so it probably exaggerates differences between layers. The slab's free faces can set its gap. The melt's height is fixed by an assumed volume for each oxide, which the added thickness mostly repeats.", "note": "This is one small glass. Its step scatters from glass to glass by 0.6 to 1.2 V, depending on the layer, so only the mean of many is a prediction. A state's shares are as the DFT code divides it among the atoms, and another division would give other shares.", "zero_of_the_shifts": "The blank only adds HfO₂ to HfO₂, which should shift nothing, yet its vacuum step lies 0.26 ± 0.05 V from that of the stack with no layer, for an unknown cause. So the zero of these shifts is unsure by about that much, and those from the blank were mostly more negative than the measured ones.", "threshold_shift_of_all_cells_V": {"mean": -0.427, "standard_error": 0.062, "cells": 127, "mean_from_the_stack_with_no_layer": -0.159}, "r2SCAN": {"vacuum_step_hafnia_less_silica_eV": -0.378, "slab_gap_eV": 0.83, "highest_filled_state_shares": {"O": 0.95, "Si": 0.0, "Hf": 0.05, "Lu": 0.0, "Ce": 0.0}, "lowest_empty_state_shares": {"O": 0.05, "Si": 0.0, "Hf": 0.0, "Lu": 0.0, "Ce": 0.95}, "threshold_shift_V": -1.21, "largest_force_left_eV_per_angstrom": 0.098, "dopants": {"Ce": {"effective_coordination_number": 5.21, "oxygen_bond_angstrom": 2.248, "share_of_its_oxygens_on_Si": 0.46, "share_of_its_oxygens_on_Hf": 0.5}, "Lu": {"effective_coordination_number": 6.24, "oxygen_bond_angstrom": 2.23, "share_of_its_oxygens_on_Si": 0.31, "share_of_its_oxygens_on_Hf": 0.69}}, "Si_O_Si_bridges": 40, "oxygens_on_one_Si": 16, "O_O_bonds": 0}, "structure_from_the_learned_potentials": {"cell_angstrom": [10.5, 10.5, 29.0], "elements": "O Si O O Si O O O O O O O Si Si O O Si Si O O Si O O O O O O Si Si O Si Si O Si Si Si O Si O O O Si Si O O O O O Si Si O O Si Si O O O O O O Si O O O O Si O O O O Si O O O O Hf O O Hf O O O O O O O Hf O O O O O O Hf O O O O Hf O O O Hf Hf O O Hf Hf O O O O O O O O Hf O Hf O Hf Hf O Hf O Hf O Hf O Hf Hf O Hf O O Hf O Hf Hf O O Hf O Hf Lu O O O O O O O Ce Ce Lu O O Ce Ce O O O Ce O O Ce O", "tags": "11101010001001110000010010011111101100010101111100010010000101001011001012222211221111222121212211221211112221111112122212222121211121212221121111111111111111111111111", "positions_angstrom": [[2.324, 3.952, 10.108], [3.923, 1.645, 13.031], [6.995, 2.485, 11.581], [10.174, 3.996, 5.079], [5.93, 1.428, 15.095], [6.128, 1.006, 5.556], [5.391, 1.573, 9.854], [4.032, 7.667, 8.18], [0.287, 7.834, 7.394], [8.171, 8.088, 7.744], [5.042, 0.728, 13.866], [9.475, 1.37, 5.47], [5.433, 10.312, 6.451], [3.654, 4.62, 9.421], [7.309, 0.661, 14.959], [8.741, 0.353, 12.218], [9.619, 8.668, 8.144], [2.504, 10.096, 6.712], [2.319, 4.42, 5.457], [2.261, 8.677, 5.91], [0.765, 8.012, 5.85], [7.033, 6.84, 9.895], [1.303, 0.606, 6.339], [10.314, 9.224, 5.239], [4.471, 8.76, 12.46], [5.412, 8.695, 6.133], [7.575, 3.194, 5.38], [0.311, 1.811, 15.398], [4.686, 9.991, 11.423], [3.728, 6.057, 10.198], [7.331, 6.44, 11.478], [7.555, 0.927, 11.326], [10.242, 4.011, 9.616], [4.936, 7.294, 6.876], [5.525, 2.829, 10.907], [0.887, 4.521, 10.626], [6.409, 2.52, 7.683], [6.594, 1.3, 8.744], [6.242, 6.45, 7.323], [5.095, 4.016, 9.911], [8.523, 5.543, 8.302], [0.636, 7.786, 10.7], [10.264, 0.127, 6.123], [7.864, 0.953, 9.688], [9.805, 0.698, 16.11], [0.238, 8.144, 12.23], [2.117, 6.254, 13.636], [7.362, 7.84, 12.34], [9.132, 2.937, 5.787], [0.816, 5.0, 5.711], [6.099, 10.469, 7.934], [10.006, 8.445, 9.708], [6.217, 2.586, 6.058], [9.75, 4.507, 8.176], [3.537, 0.584, 11.861], [9.269, 3.171, 7.391], [0.504, 5.069, 7.309], [4.152, 6.164, 5.999], [0.719, 6.55, 5.146], [4.484, 9.399, 9.963], [3.755, 4.588, 6.23], [5.217, 6.998, 14.024], [2.544, 9.824, 8.304], [3.454, 4.271, 7.794], [2.155, 8.275, 10.292], [7.463, 6.754, 8.316], [8.762, 5.736, 11.736], [6.256, 10.419, 11.667], [3.888, 0.28, 6.31], [4.923, 3.544, 5.731], [3.274, 8.697, 9.184], [9.679, 10.195, 7.586], [7.856, 7.884, 17.905], [2.768, 2.615, 21.901], [0.042, 2.607, 22.096], [4.172, 7.857, 22.392], [2.8, 0.858, 23.852], [8.052, 0.859, 23.853], [0.217, 4.443, 17.355], [3.335, 7.805, 16.226], [0.036, 6.104, 22.1], [8.046, 4.358, 23.867], [1.58, 0.472, 19.303], [4.524, 2.91, 12.201], [1.497, 9.406, 14.819], [6.422, 5.946, 19.232], [9.419, 4.354, 22.392], [2.796, 4.356, 23.862], [0.361, 0.852, 23.911], [1.146, 5.22, 18.907], [2.76, 6.101, 21.904], [6.285, 2.9, 19.504], [8.009, 6.102, 21.906], [8.323, 6.142, 19.593], [8.019, 2.618, 21.906], [0.043, 9.602, 22.093], [4.305, 0.716, 20.213], [4.115, 7.845, 20.219], [1.51, 2.606, 23.484], [8.049, 7.855, 23.857], [2.12, 4.324, 16.544], [5.608, 7.862, 23.921], [2.439, 6.145, 15.595], [3.59, 3.12, 15.941], [4.319, 2.914, 17.814], [1.678, 8.022, 19.416], [4.172, 4.358, 22.391], [6.761, 2.61, 23.488], [5.289, 9.606, 22.1], [5.782, 3.029, 15.056], [9.162, 0.835, 20.252], [8.986, 5.456, 17.765], [3.906, 9.841, 17.988], [8.966, 4.365, 20.248], [9.894, 2.741, 18.335], [0.358, 7.855, 23.916], [5.066, 4.44, 18.909], [5.612, 0.858, 23.914], [9.424, 7.853, 22.389], [5.605, 4.358, 23.92], [8.202, 9.55, 19.696], [4.178, 0.86, 22.388], [2.797, 7.855, 23.859], [6.756, 6.107, 23.492], [5.293, 2.61, 22.099], [8.242, 2.55, 19.687], [5.285, 6.11, 22.105], [2.886, 9.559, 19.788], [2.766, 9.605, 21.903], [2.591, 6.3, 19.74], [8.527, 6.748, 16.233], [6.577, 6.212, 16.316], [1.509, 9.602, 23.484], [1.602, 1.504, 16.484], [8.018, 9.605, 21.904], [0.171, 0.899, 18.12], [0.355, 4.354, 23.918], [9.429, 0.854, 22.386], [6.759, 9.607, 23.486], [3.849, 4.556, 20.327], [7.434, 1.135, 18.212], [1.505, 6.102, 23.488], [9.085, 7.85, 20.292], [5.341, 1.04, 18.569], [6.213, 5.123, 14.486], [0.809, 6.166, 10.621], [4.039, 4.888, 15.096], [8.384, 5.605, 14.523], [5.932, 9.028, 16.032], [0.597, 4.099, 12.151], [8.638, 8.547, 15.124], [10.354, 3.334, 15.557], [3.153, 9.895, 15.878], [6.395, 8.845, 13.888], [7.981, 10.046, 16.672], [6.112, 5.531, 12.121], [3.924, 6.0, 18.119], [10.143, 9.841, 13.662], [3.973, 6.545, 12.307], [0.421, 1.27, 13.88], [3.003, 2.121, 14.24], [4.945, 1.055, 16.362], [10.223, 5.636, 13.32], [0.296, 6.141, 15.882], [9.533, 9.781, 18.22], [5.458, 7.731, 17.831], [6.311, 9.59, 19.026]]}, "structure_after_r2SCAN": {"cell_angstrom": [10.5, 10.5, 29.0], "elements": "O Si O O Si O O O O O O O Si Si O O Si Si O O Si O O O O O O Si Si O Si Si O Si Si Si O Si O O O Si Si O O O O O Si Si O O Si Si O O O O O O Si O O O O Si O O O O Si O O O O Hf O O Hf O O O O O O O Hf O O O O O O Hf O O O O Hf O O O Hf Hf O O Hf Hf O O O O O O O O Hf O Hf O Hf Hf O Hf O Hf O Hf O Hf Hf O Hf O O Hf O Hf Hf O O Hf O Hf Lu O O O O O O O Ce Ce Lu O O Ce Ce O O O Ce O O Ce O", "tags": "11101010001001110000010010011111101100010101111100010010000101001011001012222211221111222121212211221211112221111112122212222121211121212221121111111111111111111111111", "positions_angstrom": [[2.372, 3.984, 10.093], [3.847, 1.872, 12.85], [7.038, 2.581, 11.495], [10.174, 3.996, 5.079], [5.914, 1.697, 14.858], [6.128, 1.006, 5.556], [5.387, 1.634, 9.829], [4.032, 7.667, 8.18], [0.287, 7.834, 7.394], [8.171, 8.088, 7.744], [4.926, 0.954, 13.739], [9.475, 1.37, 5.47], [5.433, 10.312, 6.451], [3.687, 4.66, 9.394], [7.295, 0.958, 14.671], [8.683, 0.383, 12.19], [9.619, 8.668, 8.144], [2.504, 10.096, 6.712], [2.319, 4.42, 5.457], [2.261, 8.677, 5.91], [0.765, 8.012, 5.85], [7.054, 6.869, 9.887], [1.303, 0.606, 6.339], [10.314, 9.224, 5.239], [4.376, 9.007, 12.499], [5.412, 8.695, 6.133], [7.575, 3.194, 5.38], [0.37, 2.15, 15.063], [4.617, 10.15, 11.381], [3.753, 6.097, 10.171], [7.403, 6.507, 11.461], [7.537, 1.002, 11.29], [10.27, 4.017, 9.612], [4.936, 7.294, 6.876], [5.585, 2.947, 10.804], [0.93, 4.556, 10.594], [6.409, 2.52, 7.683], [6.594, 1.3, 8.744], [6.242, 6.45, 7.323], [5.188, 4.116, 9.784], [8.523, 5.543, 8.302], [0.656, 7.796, 10.681], [10.264, 0.127, 6.123], [7.869, 0.96, 9.669], [9.808, 1.137, 15.832], [0.293, 8.202, 12.201], [2.257, 6.439, 13.553], [7.408, 7.943, 12.259], [9.132, 2.937, 5.787], [0.816, 5.0, 5.711], [6.099, 10.469, 7.934], [10.02, 8.46, 9.706], [6.217, 2.586, 6.058], [9.75, 4.507, 8.176], [3.467, 0.78, 11.704], [9.269, 3.171, 7.391], [0.504, 5.069, 7.309], [4.152, 6.164, 5.999], [0.719, 6.55, 5.146], [4.49, 9.41, 9.975], [3.755, 4.588, 6.23], [5.26, 7.234, 13.886], [2.544, 9.824, 8.304], [3.454, 4.271, 7.794], [2.184, 8.295, 10.303], [7.463, 6.754, 8.316], [8.83, 5.807, 11.746], [6.206, 10.54, 11.64], [3.888, 0.28, 6.31], [4.923, 3.544, 5.731], [3.285, 8.705, 9.177], [9.679, 10.195, 7.586], [7.88, 8.279, 17.74], [2.865, 3.031, 21.619], [0.139, 3.023, 21.814], [4.269, 8.272, 22.109], [2.897, 1.274, 23.57], [8.149, 1.275, 23.57], [0.268, 4.827, 17.145], [3.465, 8.186, 15.99], [0.133, 6.519, 21.818], [8.143, 4.774, 23.585], [1.687, 0.853, 18.879], [4.549, 3.082, 12.045], [1.476, 9.637, 14.753], [6.443, 6.344, 19.004], [9.516, 4.77, 22.109], [2.893, 4.771, 23.58], [0.458, 1.268, 23.629], [1.188, 5.613, 18.667], [2.856, 6.517, 21.622], [6.364, 3.323, 19.179], [8.106, 6.517, 21.624], [8.346, 6.551, 19.394], [8.116, 3.033, 21.624], [0.14, 10.018, 21.81], [4.363, 1.12, 19.944], [4.226, 8.245, 19.868], [1.607, 3.022, 23.202], [8.146, 8.27, 23.575], [2.153, 4.603, 16.378], [5.704, 8.277, 23.639], [2.592, 6.443, 15.53], [3.576, 3.38, 15.756], [4.344, 3.247, 17.599], [1.747, 8.41, 19.191], [4.269, 4.774, 22.109], [6.858, 3.025, 23.206], [5.385, 10.022, 21.817], [5.798, 3.286, 14.79], [9.294, 1.246, 19.928], [9.045, 5.854, 17.576], [3.98, 10.17, 17.745], [9.049, 4.772, 19.981], [9.922, 3.153, 18.031], [0.454, 8.271, 23.634], [5.112, 4.851, 18.579], [5.709, 1.274, 23.632], [9.521, 8.268, 22.106], [5.702, 4.774, 23.638], [8.298, 9.946, 19.431], [4.275, 1.276, 22.105], [2.894, 8.27, 23.576], [6.853, 6.523, 23.209], [5.39, 3.026, 21.816], [8.318, 2.971, 19.429], [5.382, 6.525, 21.823], [2.924, 9.973, 19.533], [2.863, 10.021, 21.621], [2.64, 6.679, 19.489], [8.498, 7.107, 16.101], [6.594, 6.564, 16.174], [1.606, 10.018, 23.201], [1.63, 1.88, 16.186], [8.115, 10.021, 21.622], [0.17, 1.286, 17.841], [0.452, 4.769, 23.635], [9.526, 1.27, 22.104], [6.856, 10.022, 23.203], [3.96, 4.974, 20.036], [7.53, 1.508, 17.954], [1.602, 6.518, 23.206], [9.187, 8.252, 20.021], [5.429, 1.462, 18.34], [6.273, 5.372, 14.385], [0.836, 6.192, 10.543], [4.127, 5.163, 15.02], [8.435, 5.839, 14.485], [5.999, 9.386, 15.844], [0.692, 4.153, 12.134], [8.668, 8.868, 14.934], [10.462, 3.716, 15.12], [3.208, 10.219, 15.678], [6.442, 9.077, 13.728], [8.016, 10.434, 16.421], [6.164, 5.628, 12.11], [3.885, 6.367, 17.795], [10.23, 9.985, 13.512], [3.996, 6.748, 12.23], [0.484, 1.461, 13.603], [2.946, 2.456, 14.015], [4.981, 1.38, 16.175], [10.297, 5.604, 13.387], [0.415, 6.452, 15.694], [9.611, 10.132, 17.914], [5.462, 8.18, 17.72], [6.384, 10.018, 18.828]]}, "run_times": ["melt and quench of 2 cells with the learned potential PET-MAD, 64 runs (167 atoms): 2,022 to 11,481 s each on 4 vCPUs (AMD EPYC, Intel Xeon).", "r²SCAN relaxation, 128 runs (167 atoms): 419 to 11,751 s each on 16 vCPUs (AMD EPYC, Intel Xeon).", "HSE06 single point, 4 runs (167 atoms): 603 to 1,278 s each on 16 vCPUs (AMD EPYC, Intel Xeon)."]}